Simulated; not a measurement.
{"formula": "SbOSe", "space_group": "C2", "property": "band gap under pressure", "method": {"name": "r²SCAN+rVV10, from cells of slightly less and more volume with the shape and atoms relaxed, at 0 K", "program": "dft", "known_error": "In our tests of r²SCAN on nine mostly stiff crystals without moments, the gap's dE/d ln V was on average 1.0 eV from the measured one and its dE/dP 7 meV per GPa, though a soft crystal's error per GPa can be many times that."}, "notes": ["Its molecules, chains or layers are only weakly bound to one another, so the modulus, and any slope per GPa, is rough.", "The slopes leave out spin–orbit coupling, which can change them."], "caution": "The crystal's structure or ground state is in some doubt; see the notes after the results.", "structure": {"cell": {"a": 14.984, "b": 3.969, "c": 4.316, "beta": 98.02}, "sites": [["Sb", "4c", 0.1641, 0, 0.3285], ["O", "4c", 0.2494, 0.8895, 0.7155], ["Se", "4c", 0.07, 0.417, 0.6622]], "relaxed_in": "r²SCAN+rVV10", "starting_structure": "a calculated one from the Alexandria database"}, "values": {"gap_slope_with_pressure_meV_per_GPa": -212, "gap_slope_with_log_volume_eV": 4.17, "least_direct_gap_slope_with_log_volume_eV": 1.27, "hydrostatic_bulk_modulus_GPa": 19.7}, "ground_state": {"method": "r²SCAN+rVV10", "program": "dft", "energy_above_hull_meV_per_atom": 116, "band_gap_eV": 0.97, "band_gap_with_spin_orbit_eV": 0.91, "magnetic_order": "none"}, "notes_on_the_results": {"notes": ["With 2% less and more volume (steps of 0.02 in ln V), and the shape and atoms relaxed, the pressure changes by +0.42 and −0.36 GPa, which is a bulk modulus of 19.7 GPa. Each 1% of volume changes a by 0.09%, b by 0.47% and c by 0.48%, and the angles too.", "The r²SCAN+rVV10 gap changes by −85 meV when squeezed and by +82 meV when stretched, so dE/d ln V is 4.17 eV and dE/dP is −212.0 meV per GPa.", "The least direct gap changes by −24 meV when squeezed and by +26 meV when stretched, so its dE/d ln V is 1.27 eV and its dE/dP is −64.4 meV per GPa.", "The remaining notes are on the crystal's structure and ground state.", "At its size, the gap in r²SCAN+rVV10 is typically 20 to 40% too narrow, by our tests, and can be under half the real one."]}, "run_times": {"this_property": ["r²SCAN+rVV10 relaxation in a fixed cell, 9 runs (6 atoms, 336 k-points): from 7 s (1 step) to 44 s (7 steps) on 16 vCPUs, summing to 2.8 min.", "r²SCAN+rVV10 single point with band energies, 3 runs (6 atoms): from 18 s (100 k-points, bands at 55 k-points) to 22 s (192 k-points, bands at 55 k-points) on 4 vCPUs (Intel Xeon), summing to 60 s.", "Together these used 49 vCPU-minutes."]}}